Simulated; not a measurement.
{"formula": "MoNi2Si2", "space_group": "P4/mbm", "property": "electric field gradients and quadrupole couplings", "method": {"name": "r²SCAN", "program": "our DFT code", "known_error": "In our tests on 74 crystals, 83 quadrupole couplings of various elements lay typically 10% from the measured ones, and within 25% four times in five, though small ones can be far off."}, "notes": ["The gradients are for atoms at rest. Vzz is the tensor's principal value of largest size. A coupling is the size of eQVzz/h, for the isotope's tabulated quadrupole moment Q (Stone, IAEA, INDC(NDS)-0833, 2021).", "The gradient at Ni is less sure than the known error says. In our repeats of gradients over 0.3 × 10²¹ V/m² that passed our other checks, our DFT code's and VASP's sizes differed by over a quarter at 17 of 48 sites of Ni and 12 of 44 of Ir, against 4% of all others."], "caution": "Some of these results are doubtful; see the notes after them.", "structure": {"cell": {"a": 6.733, "c": 2.611}, "sites": [["Mo", "2a", 0, 0, 0], ["Ni", "4h", 0.1432, 0.6432, 0.5], ["Si", "4g", 0.3505, 0.8505, 0]], "relaxed_in": "r²SCAN", "starting_structure": "a calculated one from the Alexandria database"}, "values": {"sites": {"Mo": {"Vzz_1e21_V_per_m2": 2.91, "asymmetry": 0.0, "Vzz_axis": "along c (towards a neighbouring Mo)", "isotope": "95Mo", "quadrupole_coupling_size_MHz": 1.55, "highest_NQR_line_MHz": 0.464}, "Ni": {"Vzz_1e21_V_per_m2": 1.8, "asymmetry": 0.56, "isotope": "61Ni", "quadrupole_coupling_size_MHz": 7.06, "highest_NQR_line_MHz": 3.71}, "Si": {"Vzz_1e21_V_per_m2": 2.38, "asymmetry": 0.54}}}, "ground_state": {"method": "r²SCAN", "program": "our DFT code", "energy_above_hull_meV_per_atom": 86, "magnetic_order": "none"}, "notes_on_the_results": {"notes": ["By Löwdin's projections, Mo's d orbitals hold 5.57 electrons, and dxy + dx²−y² − (dxz + dyz)/2 − dz² is +0.13, with z along the axis of Vzz. These counts move charge from anions to cations, so they compare only between sites with like neighbours, and to about 0.03 electron. A positive imbalance makes Vzz more positive, but uneven p orbitals, which aren't counted, often outweigh it.", "At Ni and Si, a coarser mesh of k-points may change the gradient by up to a quarter, or by 0.04 × 10²¹ V/m² where it is small."]}, "run_times": {"this_property": ["Our DFT code, r²SCAN single point with electric field gradients (10 atoms, 3,168 k-points): 17 s on 16 vCPUs (AMD EPYC).", "Our DFT code, r²SCAN single point with electric field gradients (10 atoms, 1,536 k-points): 35 s on 4 vCPUs (Intel Xeon).", "Our DFT code, r²SCAN single point (10 atoms, 720 k-points): 34 s on 4 vCPUs (Intel Xeon).", "Together these used 9.1 vCPU-minutes."]}}